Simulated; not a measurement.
{"material": "Cmcm HfSi₂(010) on Pmmn Cu₃Al(001)", "family": "joints between two conductors", "design": {"substrate": "Cu3Al", "film": "HfSi2", "fit": 1}, "method": "One abrupt interface between two stoichiometric slabs in vacuum, at 0 K, with the film strained to the substrate. Each crystal was relaxed beforehand in r²SCAN+rVV10 in VASP. The learned potential PET-MAD ranked its faces and endings, and with D3 chose the arrangement, and but for a ferromagnet set the film's thinning and inner displacements and each slab's far face, which DFT holds as they are. r²SCAN+rVV10 in our DFT code (PAW, 480 eV, dipole correction) relaxed up to 6 Å on each side of the interface, and the same atoms of each slab alone, for up to three pairs of endings. The values are those of the pair with the highest work of separation less what its two cuts cost in the potential.", "check_against_measurements": {"summary": "The works were compared with published values for 30 pairs. The 6 pairs of solid elements, whose values rest on estimated surface energies, were 0.27 J/m² off (root mean square), but the 24 of a metal on a carbide, nitride or boride, mostly measured as liquid drops and then raised by 28% (the median by which the solid metals' calculated surface energies exceed their liquids' measured surface tensions), were 1.3 J/m² too high on average, and their differences hardly beat predicting none (1.15 against 1.26 J/m²). The work functions of 41 faces, nearly all of elements, were 0.31 eV off, and 0.11 eV too low on average. Works between other compounds, and the distance, are unchecked. About a fifth of the library was added after this comparison: most of its magnets, ordered alloys and semimetals, every crystal of over 24 atoms, and those with Pr, Nd or a noble gas.", "properties": {"work of separation": {"bar": "missed, with an error in a change of 1.18 J/m², against a bar of 0.45 and 1.44 for predicting no change", "least_change_taken_as_resolved": "1.45 J/m²"}, "contact potential": {"bar": "missed, with an error in a change of 0.41 eV, against a bar of 0.30 and 0.82 for predicting no change", "least_change_taken_as_resolved": "0.45 eV"}}}, "known_limit": "Where a line on other endings gives only their values, their warnings weren't printed. Such an ending may have a field, charge in its bands, next to no gap or rearranged atoms, as about half of those in a test of junctions did.", "warnings": ["Nothing tests whether the two crystals would react, or whether this interface could be grown. Other faces, endings or oxygen contents can give very different values."], "substrate": {"formula": "Cu3Al", "space_group": "Pmmn", "lattice_lengths_A": [4.175, 5.096, 4.498], "face": "(001)", "cells_in_the_ending": 1, "outer_planes_before_relaxing": "Cu₂, CuAl at 0.8 Å, CuAl at 2.3 Å", "bare_work_function_eV": 4.83}, "film": {"formula": "HfSi2", "space_group": "Cmcm", "lattice_lengths_A": [3.649, 14.542, 3.638], "face": "(010)", "cells_in_the_ending": 1, "outer_planes_before_relaxing": "Si, Hf at 0.8 Å, Si₂ at 2.9 Å", "bare_work_function_eV": 4.27}, "fit": "8 cells of HfSi₂(010) on 5 of Cu₃Al(001), with [101] along [010], in 106.4 Å² and 216 atoms; the film is strained by +1.3% and −1.1% in the plane and +0.2% along its normal", "values": {"work_of_separation_J_per_m2": 3.12, "shortest_distance_across_A": 2.3, "contact_potential_eV": -0.55}, "standard_errors": {}, "definitions": {"work_of_separation_J_per_m2": "The energy to part the interface into two relaxed slabs, with the film still strained.", "shortest_distance_across_A": "The shortest distance between an atom of the substrate and one of the film.", "contact_potential_eV": "The film's work function less the substrate's, on the bare faces that join."}, "search": ["the learned potential PET-MAD, with D3's dispersion, relaxed 48 placings of 6 pairs of endings, and has a work of separation of 3.53 J/m² for this one", "Cu₃Al ends, before relaxing and in one cell of its face, in Cu₂, CuAl at 0.8 Å, CuAl at 2.3 Å", "HfSi₂ ends, before relaxing and in one cell of its face, in Si, Hf at 0.8 Å, Si₂ at 2.9 Å"], "other_endings": ["in the same DFT with Cu₃Al ending in CuAl, Cu₂ at 0.8 Å, Cu₂ at 2.2 Å, which ranks 0.10 J/m² behind: contact potential −0.26 eV and work of separation 3.04 J/m²", "in the same DFT with HfSi₂ ending in Hf, Si at 0.8 Å, Si at 2.3 Å, which ranks 0.34 J/m² behind: contact potential −0.34 eV and work of separation 2.90 J/m²"], "bonding": "shortest distance across 2.30 Å (Si–Cu, the film's atom first); contacts within 1.17 times their covalent radii and 0.7 Å of both atoms' shortest: Si–Cu 22.6 per nm² at 2.30–2.75 Å, Si–Al 2.8 per nm² at 2.49–2.71 Å, Hf–Cu 13.2 per nm² at 2.85–3.15 Å, Hf–Al 2.8 per nm² at 3.20–3.34 Å", "structure": {"cell_A": [[0.0, 5.096, 0.0], [-20.876, 0.0, 0.0], [0.0, 0.0, 40.32]], "symbols": "Cu Cu Cu Al Al Cu Cu Cu Cu Cu Cu Al Al Cu Cu Cu Cu Cu Cu Al Al Cu Cu Cu Cu Cu Cu Al Al Cu Cu Cu Cu Cu Cu Al Al Cu Cu Cu Cu Cu Cu Al Al Cu Cu Cu Cu Cu Cu Al Al Cu Cu Cu Cu Cu Cu Al Al Cu Cu Cu Cu Cu Cu Al Al Cu Cu Cu Cu Cu Cu Al Al Cu Cu Cu Cu Cu Cu Al Al Cu Cu Cu Cu Cu Cu Al Al Cu Cu Cu Cu Cu Cu Al Al Cu Cu Cu Cu Cu Cu Al Al Cu Cu Cu Cu Cu Cu Al Al Cu Cu Cu Si Hf Si Si Hf Si Si Hf Si Si Hf Si Si Hf Si Si Hf Si Si Hf Si Si Hf Si Si Hf Si Si Hf Si Si Hf Si Si Hf Si Si Hf Si Si Hf Si Si Hf Si Si Hf Si Si Hf Si Si Hf Si Si Hf Si Si Hf Si Si Hf Si Si Hf Si Si Hf Si Si Hf Si Si Hf Si Si Hf Si Si Hf Si Si Hf Si Si Hf Si Si Hf Si Si Hf Si Si Hf Si", "substrate_atoms": 120, "positions_from_the_learned_potential_A": [[-14.61, 1.26, 7.03], [-14.61, 3.83, 7.03], [-16.7, 5.09, 7.63], [-16.7, 2.55, 7.55], [-14.61, 5.1, 9.17], [-14.61, 2.55, 9.18], [-16.7, 1.28, 9.88], [-16.7, 3.81, 9.88], [-14.61, 1.28, 11.36], [-14.61, 3.82, 11.35], [-16.7, 0.0, 12.08], [-16.7, 2.55, 12.1], [-14.61, 0.0, 13.55], [-14.61, 2.55, 13.56], [-16.72, 1.27, 14.3], [-16.72, 3.82, 14.3], [-14.6, 1.3, 15.66], [-14.6, 3.8, 15.66], [-16.7, 5.1, 16.48], [-16.7, 2.55, 16.51], [-14.55, 5.1, 17.66], [-14.55, 2.55, 17.85], [-16.42, 1.24, 18.71], [-16.41, 3.86, 18.71], [-10.44, 1.26, 7.03], [-10.44, 3.83, 7.03], [-12.53, 5.09, 7.63], [-12.53, 2.55, 7.55], [-10.44, 5.1, 9.17], [-10.44, 2.55, 9.18], [-12.53, 1.28, 9.88], [-12.53, 3.81, 9.88], [-10.44, 1.28, 11.36], [-10.44, 3.82, 11.35], [-12.53, 0.0, 12.08], [-12.53, 2.55, 12.1], [-10.44, 0.0, 13.55], [-10.44, 2.55, 13.56], [-12.5, 1.27, 14.29], [-12.5, 3.82, 14.29], [-10.44, 1.28, 15.81], [-10.44, 3.82, 15.82], [-12.47, 0.0, 16.48], [-12.48, 2.55, 16.51], [-10.47, 0.0, 18.13], [-10.44, 2.55, 18.21], [-12.67, 1.25, 18.75], [-12.68, 3.86, 18.75], [-6.26, 1.26, 7.03], [-6.26, 3.83, 7.03], [-8.35, 5.09, 7.63], [-8.35, 2.55, 7.55], [-6.26, 5.1, 9.17], [-6.26, 2.55, 9.18], [-8.35, 1.28, 9.88], [-8.35, 3.81, 9.88], [-6.26, 1.28, 11.36], [-6.26, 3.82, 11.35], [-8.35, 0.0, 12.08], [-8.35, 2.55, 12.1], [-6.26, 0.0, 13.55], [-6.26, 2.55, 13.56], [-8.37, 1.27, 14.3], [-8.37, 3.83, 14.3], [-6.28, 1.26, 15.68], [-6.28, 3.83, 15.69], [-8.39, 5.1, 16.53], [-8.42, 2.55, 16.49], [-6.33, 5.1, 17.86], [-6.32, 2.55, 17.73], [-8.24, 1.29, 18.77], [-8.24, 3.81, 18.77], [-2.09, 1.26, 7.03], [-2.09, 3.83, 7.03], [-4.18, 5.09, 7.63], [-4.18, 2.55, 7.55], [-2.09, 5.1, 9.17], [-2.09, 2.55, 9.18], [-4.18, 1.28, 9.88], [-4.18, 3.81, 9.88], [-2.09, 1.28, 11.36], [-2.09, 3.82, 11.35], [-4.18, 0.0, 12.08], [-4.18, 2.55, 12.1], [-2.09, 0.0, 13.55], [-2.09, 2.55, 13.56], [-4.16, 1.26, 14.29], [-4.16, 3.83, 14.3], [-2.08, 1.27, 15.82], [-2.08, 3.83, 15.82], [-4.18, 5.09, 16.53], [-4.17, 2.55, 16.46], [-2.17, 5.1, 18.15], [-2.2, 2.55, 18.05], [-4.42, 1.3, 18.71], [-4.42, 3.8, 18.71], [-18.79, 1.26, 7.03], [-18.79, 3.83, 7.03], [-0.0, 5.09, 7.63], [-0.0, 2.55, 7.55], [-18.79, 5.1, 9.17], [-18.79, 2.55, 9.18], [-0.0, 1.28, 9.88], [-0.0, 3.81, 9.88], [-18.79, 1.28, 11.36], [-18.79, 3.82, 11.35], [0.0, 0.0, 12.08], [0.0, 2.55, 12.1], [-18.79, 0.0, 13.55], [-18.79, 2.55, 13.56], [-20.87, 1.27, 14.35], [-20.87, 3.83, 14.35], [-18.79, 1.28, 15.83], [-18.79, 3.82, 15.83], [-20.87, 5.1, 16.58], [-20.86, 2.55, 16.58], [-18.65, 0.0, 18.07], [-18.67, 2.55, 18.23], [-20.88, 1.27, 18.8], [-20.87, 3.83, 18.8], [-15.69, 1.28, 33.29], [-13.08, 1.28, 32.59], [-14.38, 0.01, 30.52], [-16.99, 0.01, 30.52], [-15.69, 1.28, 28.41], [-15.69, 3.83, 27.64], [-14.38, 2.55, 26.09], [-14.39, 0.0, 25.33], [-13.1, 1.29, 23.19], [-15.69, 1.28, 23.2], [-14.43, 2.55, 21.01], [-14.44, 0.0, 20.13], [-0.03, 1.28, 33.29], [-18.3, 1.28, 32.59], [-19.6, 0.01, 30.52], [-1.34, 0.01, 30.52], [-0.03, 1.28, 28.41], [-0.03, 3.83, 27.64], [-19.6, 2.55, 26.09], [-19.6, 0.0, 25.33], [-18.32, 1.28, 23.25], [-0.04, 1.28, 23.26], [-19.68, 2.55, 21.2], [-19.63, 0.0, 20.45], [-18.3, 3.83, 33.29], [-15.69, 3.83, 32.59], [-16.99, 2.56, 30.52], [-19.6, 2.56, 30.52], [-18.3, 3.83, 28.41], [-18.3, 1.28, 27.64], [-16.99, 0.0, 26.09], [-17.0, 2.55, 25.33], [-15.69, 3.82, 23.2], [-18.32, 3.82, 23.25], [-17.05, 0.0, 21.19], [-17.15, 2.55, 20.48], [-5.25, 1.28, 33.29], [-2.64, 1.28, 32.59], [-3.95, 0.01, 30.52], [-6.56, 0.01, 30.52], [-5.25, 1.28, 28.41], [-5.25, 3.83, 27.64], [-3.95, 2.55, 26.09], [-3.95, 0.0, 25.33], [-2.63, 1.28, 23.26], [-5.26, 1.27, 23.22], [-3.91, 2.55, 21.21], [-3.83, 0.0, 20.58], [-2.64, 3.83, 33.29], [-0.03, 3.83, 32.59], [-1.34, 2.56, 30.52], [-3.95, 2.56, 30.52], [-2.64, 3.83, 28.41], [-2.64, 1.28, 27.64], [-1.34, 0.0, 26.09], [-1.34, 2.55, 25.33], [-0.04, 3.83, 23.26], [-2.63, 3.83, 23.26], [-1.29, 0.0, 21.21], [-1.38, 2.55, 20.29], [-10.47, 1.28, 33.29], [-7.86, 1.28, 32.59], [-9.16, 0.01, 30.52], [-11.77, 0.01, 30.52], [-10.47, 1.28, 28.41], [-10.47, 3.83, 27.64], [-9.17, 2.55, 26.09], [-9.17, 0.0, 25.33], [-7.83, 1.27, 23.21], [-10.47, 1.28, 23.23], [-9.13, 2.55, 21.18], [-9.19, 0.01, 20.52], [-7.86, 3.83, 33.29], [-5.25, 3.83, 32.59], [-6.56, 2.56, 30.52], [-9.17, 2.56, 30.52], [-7.86, 3.83, 28.41], [-7.86, 1.28, 27.64], [-6.56, 0.0, 26.09], [-6.56, 2.55, 25.33], [-5.26, 3.83, 23.22], [-7.83, 3.84, 23.2], [-6.5, 0.0, 21.06], [-6.45, 2.55, 20.03], [-13.08, 3.83, 33.29], [-10.47, 3.83, 32.59], [-11.77, 2.56, 30.52], [-14.38, 2.56, 30.52], [-13.08, 3.83, 28.41], [-13.08, 1.28, 27.64], [-11.77, 0.0, 26.09], [-11.78, 2.55, 25.33], [-10.47, 3.83, 23.24], [-13.1, 3.81, 23.19], [-11.78, 0.0, 21.18], [-11.69, 2.55, 20.42]], "relaxed_positions_A": [[-14.61, 1.26, 7.03], [-14.61, 3.83, 7.03], [-16.7, 5.09, 7.63], [-16.7, 2.55, 7.55], [-14.61, 5.1, 9.17], [-14.61, 2.55, 9.18], [-16.7, 1.28, 9.88], [-16.7, 3.81, 9.88], [-14.61, 1.28, 11.36], [-14.61, 3.82, 11.35], [-16.7, 0.0, 12.08], [-16.7, 2.55, 12.1], [-14.61, 0.0, 13.55], [-14.61, 2.55, 13.56], [-16.72, 1.28, 14.31], [-16.72, 3.82, 14.31], [-14.6, 1.3, 15.68], [-14.6, 3.79, 15.68], [-16.7, 5.1, 16.48], [-16.71, 2.55, 16.56], [-14.55, 5.1, 17.69], [-14.55, 2.55, 17.91], [-16.42, 1.23, 18.76], [-16.42, 3.86, 18.76], [-10.44, 1.26, 7.03], [-10.44, 3.83, 7.03], [-12.53, 5.09, 7.63], [-12.53, 2.55, 7.55], [-10.44, 5.1, 9.17], [-10.44, 2.55, 9.18], [-12.53, 1.28, 9.88], [-12.53, 3.81, 9.88], [-10.44, 1.28, 11.36], [-10.44, 3.82, 11.35], [-12.53, 0.0, 12.08], [-12.53, 2.55, 12.1], [-10.44, 0.0, 13.55], [-10.44, 2.55, 13.56], [-12.5, 1.28, 14.31], [-12.5, 3.82, 14.31], [-10.44, 1.28, 15.83], [-10.44, 3.82, 15.83], [-12.47, 0.0, 16.49], [-12.48, 2.55, 16.57], [-10.48, 0.0, 18.15], [-10.43, 2.55, 18.21], [-12.68, 1.24, 18.81], [-12.68, 3.86, 18.81], [-6.26, 1.26, 7.03], [-6.26, 3.83, 7.03], [-8.35, 5.09, 7.63], [-8.35, 2.55, 7.55], [-6.26, 5.1, 9.17], [-6.26, 2.55, 9.18], [-8.35, 1.28, 9.88], [-8.35, 3.81, 9.88], [-6.26, 1.28, 11.36], [-6.26, 3.82, 11.35], [-8.35, 0.0, 12.08], [-8.35, 2.55, 12.1], [-6.26, 0.0, 13.55], [-6.26, 2.55, 13.56], [-8.38, 1.27, 14.32], [-8.38, 3.83, 14.32], [-6.28, 1.26, 15.71], [-6.28, 3.83, 15.71], [-8.4, 5.1, 16.55], [-8.42, 2.55, 16.53], [-6.33, 5.1, 17.89], [-6.33, 2.55, 17.78], [-8.24, 1.29, 18.81], [-8.24, 3.8, 18.82], [-2.09, 1.26, 7.03], [-2.09, 3.83, 7.03], [-4.18, 5.09, 7.63], [-4.18, 2.55, 7.55], [-2.09, 5.1, 9.17], [-2.09, 2.55, 9.18], [-4.18, 1.28, 9.88], [-4.18, 3.81, 9.88], [-2.09, 1.28, 11.36], [-2.09, 3.82, 11.35], [-4.18, 0.0, 12.08], [-4.18, 2.55, 12.1], [-2.09, 0.0, 13.55], [-2.09, 2.55, 13.56], [-4.16, 1.26, 14.31], [-4.16, 3.84, 14.31], [-2.08, 1.27, 15.84], [-2.08, 3.83, 15.84], [-4.17, 5.1, 16.55], [-4.17, 2.55, 16.49], [-2.16, 5.1, 18.17], [-2.19, 2.55, 18.1], [-4.43, 1.3, 18.75], [-4.43, 3.79, 18.74], [-18.79, 1.26, 7.03], [-18.79, 3.83, 7.03], [0.0, 5.09, 7.63], [-0.0, 2.55, 7.55], [-18.79, 5.1, 9.17], [-18.79, 2.55, 9.18], [0.0, 1.28, 9.88], [-0.0, 3.81, 9.88], [-18.79, 1.28, 11.36], [-18.79, 3.82, 11.35], [0.0, 0.0, 12.08], [0.0, 2.55, 12.1], [-18.79, 0.0, 13.55], [-18.79, 2.55, 13.56], [-20.87, 1.27, 14.37], [-20.87, 3.83, 14.38], [-18.79, 1.28, 15.84], [-18.79, 3.81, 15.84], [-20.86, 5.1, 16.61], [-20.86, 2.55, 16.64], [-18.65, 0.0, 18.09], [-18.71, 2.55, 18.25], [-20.88, 1.27, 18.87], [-20.88, 3.83, 18.87], [-15.69, 1.28, 33.39], [-13.08, 1.28, 32.69], [-14.38, 0.01, 30.62], [-16.99, 0.01, 30.62], [-15.69, 1.28, 28.51], [-15.68, 3.83, 27.74], [-14.38, 2.55, 26.19], [-14.38, 0.0, 25.43], [-13.1, 1.29, 23.27], [-15.69, 1.28, 23.27], [-14.42, 2.55, 21.05], [-14.45, 0.0, 20.17], [-0.03, 1.28, 33.39], [-18.3, 1.28, 32.69], [-19.6, 0.01, 30.62], [-1.33, 0.01, 30.62], [-0.03, 1.28, 28.51], [-0.03, 3.83, 27.74], [-19.6, 2.55, 26.19], [-19.6, 0.0, 25.43], [-18.31, 1.28, 23.33], [-0.04, 1.28, 23.33], [-19.66, 2.55, 21.24], [-19.61, 0.0, 20.48], [-18.3, 3.83, 33.39], [-15.69, 3.83, 32.69], [-16.99, 2.55, 30.62], [-19.6, 2.56, 30.62], [-18.3, 3.83, 28.51], [-18.29, 1.28, 27.74], [-16.99, 0.0, 26.19], [-16.99, 2.55, 25.43], [-15.69, 3.81, 23.28], [-18.31, 3.82, 23.32], [-17.06, 0.0, 21.25], [-17.14, 2.55, 20.5], [-5.25, 1.28, 33.39], [-2.64, 1.28, 32.69], [-3.94, 0.01, 30.62], [-6.55, 0.01, 30.62], [-5.25, 1.28, 28.51], [-5.25, 3.83, 27.74], [-3.94, 2.55, 26.19], [-3.94, 0.0, 25.43], [-2.63, 1.28, 23.33], [-5.25, 1.27, 23.29], [-3.89, 2.55, 21.26], [-3.82, 0.0, 20.58], [-2.64, 3.83, 33.39], [-0.03, 3.83, 32.69], [-1.33, 2.55, 30.62], [-3.94, 2.56, 30.62], [-2.64, 3.83, 28.51], [-2.64, 1.28, 27.74], [-1.33, 0.0, 26.19], [-1.34, 2.55, 25.43], [-0.04, 3.82, 23.33], [-2.63, 3.82, 23.33], [-1.29, 0.0, 21.25], [-1.37, 2.55, 20.36], [-10.47, 1.28, 33.39], [-7.86, 1.28, 32.69], [-9.16, 0.01, 30.62], [-11.77, 0.01, 30.62], [-10.47, 1.28, 28.51], [-10.47, 3.83, 27.74], [-9.16, 2.55, 26.19], [-9.16, 0.0, 25.43], [-7.83, 1.27, 23.28], [-10.47, 1.28, 23.31], [-9.14, 2.55, 21.23], [-9.19, 0.0, 20.52], [-7.86, 3.83, 33.39], [-5.25, 3.83, 32.69], [-6.55, 2.55, 30.62], [-9.16, 2.56, 30.62], [-7.86, 3.83, 28.51], [-7.86, 1.28, 27.74], [-6.55, 0.0, 26.19], [-6.55, 2.55, 25.43], [-5.25, 3.83, 23.29], [-7.83, 3.83, 23.28], [-6.51, 0.0, 21.09], [-6.45, 2.55, 20.08], [-13.08, 3.83, 33.39], [-10.47, 3.83, 32.69], [-11.77, 2.55, 30.62], [-14.38, 2.56, 30.62], [-13.08, 3.83, 28.51], [-13.08, 1.28, 27.74], [-11.77, 0.0, 26.19], [-11.77, 2.55, 25.43], [-10.47, 3.82, 23.31], [-13.1, 3.81, 23.27], [-11.77, 0.0, 21.23], [-11.69, 2.55, 20.44]], "largest_force_eV_per_A": 0.012}, "run_times": ["structure search with the learned potential PET-MAD and D3 (216 atoms): 450 s on 16 vCPUs (AMD EPYC).", "r²SCAN+rVV10 relaxation of a slab in our DFT code, 7 runs (96 to 216 atoms): 164 to 1,604 s each on 16 vCPUs (AMD EPYC, Intel Xeon).", "r²SCAN+rVV10 single point of a slab in our DFT code, 3 runs (216 atoms): 325 to 406 s each on 60 vCPUs (AMD EPYC).", "r²SCAN+rVV10 single point of a slab in our DFT code, 4 runs (96 to 120 atoms): 83 to 192 s each on 16 vCPUs (AMD EPYC)."]}